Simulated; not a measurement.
{"material": "La₀.₅Y₀.₅Ga₀.₂₅Sc₀.₇₅O₃/KTa₀.₅Nb₀.₅O₃ on YScO₃(001)", "family": "junctions of perovskite oxides", "design": {"substrate": "YScO3", "face": "001", "first": "La0.5Y0.5Ga0.25Sc0.75O3", "second": "KTa0.5Nb0.5O3"}, "junction": "La₀.₅Y₀.₅Ga₀.₂₅Sc₀.₇₅O₃/KTa₀.₅Nb₀.₅O₃ on YScO₃(001)", "structure": "perovskite", "substrate": "YScO₃", "face": "(001)", "method": {"program": "dft", "version": "0.2.0 for most permittivities and relaxations of superlattices", "settings": "PAW at 520 eV. Each layer is relaxed in r²SCAN as a strained bulk crystal. Its band edges are those of a dielectric-dependent hybrid, which is PBE0 with its share of exact exchange set once to the inverse of the layer's electronic permittivity in r²SCAN. r²SCAN adds the shifts from a finer k-mesh and from spin–orbit coupling. The potentials at the atoms of an r²SCAN superlattice line up the two layers, whose middles are held while the interfaces relax, and the barriers are the mean of its two interfaces'."}, "check_against_measurements": {"summary": "The barrier for holes was compared with five measured junctions (Schafranek et al., 2011; Treske et al., 2015; Baniecki et al., 2017; Kim et al., 2019; Hoffmann et al., 2026), which are too few for a verdict. Two of the five are photoemission values that their authors think 0.3 and 0.4 eV too small, and two more junctions were left out since laboratories disagree. Its mean error was 0.58 eV in a value, more than the measured values' mean size of 0.34 eV, and 0.43 eV in a change between two junctions, which beats predicting no change (0.73 eV) only through one of the five. Two barriers calculated as 1.1 eV were measured as 0.16 and 0.30 eV, and one calculated as −0.54 eV as 0.15 eV. HSE06, which hadn't been chosen beforehand, did better on the same five, with 0.37 eV in a value and 0.16 eV in a change. The barrier for electrons did worse than predicting no change, with a mean error of 1.2 eV on six junctions, whose values were derived from valence offsets and gaps, or from tunnelling fits that their authors call underestimates (Kim et al., 2017 and 2019; Cho et al., 2021). Alloys and the gaps are unchecked.", "properties": {"barrier for holes": {"bar": "missed, with too few cases, an error in a change of 0.43 eV, against a bar of 0.35 and 0.73 for predicting no change, and an error in a value of 0.58 eV, against a bar of 0.17", "least_change_taken_as_resolved": "0.75 eV"}}, "failed": {"barrier for electrons": "an error in a change of 0.83 eV, against a bar of 0.13 and 0.27 for predicting no change"}}, "warnings": "An alloy is one small ordered cell, the interfaces are undoped, and the atoms don't vibrate. Whether a layer could be grown, or would relax its strain, separate or take another structure, is untested. Each bulk layer keeps a centre of inversion, so a ferroelectric is calculated unpolarised. The superlattice's free planes can polarise. In five junctions with a titanate, barring their moves in the plane changed the r²SCAN line-up by up to 0.05 eV. Relaxed in the DFT code's r²SCAN, eleven alloys' lattice constants lay from 0.1% below to 0.8% above the interpolated ones, so an alloy's strains can be out by that much. Two B cations in equal amounts are in rock-salt order, whose gap may be far from a random alloy's. The layers share an AO plane at one interface and a BO₂ plane at the other, and the barriers are the mean of the two. Those planes leave no charge even where the cations' valences differ, so any electron gas is left out.", "definitions": "The barrier for electrons is the second layer's conduction edge less the first's, and that for holes is the first's valence edge less the second's. Of the four methods, the last is the result, and the only one that the check against measurements speaks of. The substrate only sets the lattice in the plane. Strain is positive under tension, against a lattice that in an alloy is interpolated linearly between calculated ones.", "barriers_from_the_first_layer_into_the_second_eV": {"r²SCAN": {"electrons": -2.638, "holes": 0.204}, "HSE06": {"electrons": -3.026, "holes": 0.186}, "dielectric-dependent hybrid": {"electrons": -3.082, "holes": -0.005}, "that hybrid with spin–orbit coupling": {"electrons": -3.168, "holes": -0.002}}, "calculated_alignment": "between straddling and staggered, as one barrier is under 0.1 eV", "layers": [{"material": "La₀.₅Y₀.₅Ga₀.₂₅Sc₀.₇₅O₃", "is_an_ordered_model_of_an_alloy": true, "strains_along_the_cell_vectors_in_the_plane_percent": [-0.46, -0.46], "principal_strains_in_the_plane_percent": [-0.46, -0.46], "strain_along_the_growth_percent": 0.75, "mean_bonds_A": {"Ga–O": 2.008, "Sc–O": 2.091}, "mean_B_O_B_angles_degrees": {"in the plane": 146.4, "across the plane": 145.4}, "electronic_permittivity_r2scan": 4.48, "share_of_exact_exchange": 0.223, "orbitals_of_the_edges_r2scan": {"valence": {"O 2p": 0.966, "La 5p": 0.007, "La 5d": 0.01, "Y 4d": 0.008}, "conduction": {"O 2s": 0.005, "O 2p": 0.056, "Sc 3d": 0.574, "La 5d": 0.134, "La 4f": 0.195, "Y 4d": 0.029}}, "gap_eV": {"r²SCAN": 4.712, "HSE06": 6.04, "dielectric-dependent hybrid": 6.516, "that hybrid with spin–orbit coupling": 6.515}, "structure_before_relaxing_A": {"symbols": ["O", "O", "O", "O", "O", "O", "O", "O", "O", "O", "O", "O", "Ga", "Sc", "Sc", "Sc", "La", "Y", "La", "Y"], "cell": [[5.574, 0.0, 0.0], [0.0, 5.574, 0.0], [0.0, 0.0, 7.942145]], "positions": [[1.25415, 1.53285, -0.198543], [4.04115, 1.25415, 0.198543], [1.53285, 4.31985, -0.198543], [4.31985, 4.04115, 0.198543], [0.278714, 0.0, 1.985536], [2.508286, 2.787, 1.985536], [1.25415, 1.53285, 4.169616], [4.04115, 1.25415, 3.772529], [1.53285, 4.31985, 4.169616], [4.31985, 4.04115, 3.772529], [-0.278714, 0.0, 5.956609], [3.065714, 2.787, 5.956609], [0.0, 0.0, 0.0], [2.787, 2.787, 0.0], [0.0, 0.0, 3.971073], [2.787, 2.787, 3.971073], [2.787, 0.0, 1.985536], [0.0, 2.787, 1.985536], [2.787, 0.0, 5.956609], [0.0, 2.787, 5.956609]]}, "structure_after_relaxing_A": {"symbols": ["O", "O", "O", "O", "O", "O", "O", "O", "O", "O", "O", "O", "Ga", "Sc", "Sc", "Sc", "La", "Y", "La", "Y"], "cell": [[5.574, 0.0, 0.0], [0.0, 5.574, 0.0], [0.05934, -0.062204, 7.979151]], "positions": [[1.130188, 1.590192, 7.54022], [3.998816, 1.135358, 0.397952], [1.634524, 4.376438, 7.581199], [4.503152, 3.921604, 0.438931], [0.521557, 0.255605, 1.939571], [2.142233, 2.888379, 1.986859], [1.1133, 1.67716, 4.530864], [3.916451, 1.070321, 3.5848], [1.716889, 4.441475, 4.39435], [4.52004, 3.834636, 3.448287], [5.111783, -0.317809, 6.03958], [3.491108, 2.623417, 5.992291], [0.0, 0.0, 0.0], [2.787, 2.787, -0.0], [0.02967, -0.031102, 3.989575], [2.81667, 2.755898, 3.989575], [2.858688, -0.252486, 1.976331], [-0.058177, 2.4846, 1.917148], [2.774652, 0.190282, 6.002819], [0.117518, 3.027196, 6.062002]]}}, {"material": "KTa₀.₅Nb₀.₅O₃", "is_an_ordered_model_of_an_alloy": true, "strains_along_the_cell_vectors_in_the_plane_percent": [-1.29, -1.29], "principal_strains_in_the_plane_percent": [-1.29, -1.29], "strain_along_the_growth_percent": 0.5, "mean_bonds_A": {"Ta–O": 1.982, "Nb–O": 1.984}, "mean_B_O_B_angles_degrees": {"in the plane": 180.0, "across the plane": 180.0}, "electronic_permittivity_r2scan": 5.26, "share_of_exact_exchange": 0.19, "orbitals_of_the_edges_r2scan": {"valence": {"O 2p": 1.0}, "conduction": {"Ta 5d": 0.427, "Nb 4d": 0.569}}, "gap_eV": {"r²SCAN": 2.278, "HSE06": 3.2, "dielectric-dependent hybrid": 3.428, "that hybrid with spin–orbit coupling": 3.344}, "structure_before_relaxing_A": {"symbols": ["O", "O", "O", "O", "O", "O", "O", "O", "O", "O", "O", "O", "Ta", "Nb", "Nb", "Ta", "K", "K", "K", "K"], "cell": [[5.574, 0.0, 0.0], [0.0, 5.574, 0.0], [0.0, 0.0, 8.04859]], "positions": [[1.25415, 1.53285, -0.201216], [4.04115, 1.25415, 0.201216], [1.53285, 4.31985, -0.201216], [4.31985, 4.04115, 0.201216], [0.278698, 0.0, 2.012147], [2.508302, 2.787, 2.012147], [1.25415, 1.53285, 4.225511], [4.04115, 1.25415, 3.823079], [1.53285, 4.31985, 4.225511], [4.31985, 4.04115, 3.823079], [-0.278698, 0.0, 6.036442], [3.065698, 2.787, 6.036442], [0.0, 0.0, 0.0], [2.787, 2.787, 0.0], [0.0, 0.0, 4.024295], [2.787, 2.787, 4.024295], [2.787, 0.0, 2.012147], [0.0, 2.787, 2.012147], [2.787, 0.0, 6.036442], [0.0, 2.787, 6.036442]]}, "structure_after_relaxing_A": {"symbols": ["O", "O", "O", "O", "O", "O", "O", "O", "O", "O", "O", "O", "Ta", "Nb", "Nb", "Ta", "K", "K", "K", "K"], "cell": [[5.574, 0.0, 0.0], [0.0, 5.574, 0.0], [-5.7e-05, 0.0, 8.02614]], "positions": [[1.39354, 1.393857, 8.026033], [4.180116, 1.393571, 0.000105], [1.393827, 4.180429, 8.026035], [4.180404, 4.180143, 0.000107], [4.1e-05, -4.9e-05, 2.002486], [2.786931, 2.786951, 2.010584], [1.393088, 1.393429, 4.013175], [4.180568, 1.393143, 4.012963], [1.393375, 4.180857, 4.013177], [4.180855, 4.180571, 4.012965], [5.573902, 4.9e-05, 6.023654], [2.787012, 2.787049, 6.015556], [0.0, 0.0, 0.0], [2.787, 2.787, 0.0], [-2.8e-05, 0.0, 4.01307], [2.786972, 2.787, 4.01307], [2.786932, -2.2e-05, 2.006561], [4e-05, 2.786978, 2.006509], [2.787012, 2.2e-05, 6.019579], [-9.7e-05, 2.787022, 6.019631]]}}], "superlattice": {"thicknesses_A": {"KTa₀.₅Nb₀.₅O₃": 22.1, "La₀.₅Y₀.₅Ga₀.₂₅Sc₀.₇₅O₃": 25.9}, "atoms_held": [1, 3, 6, 8, 11, 14, 17, 20, 23, 26, 29, 31, 34, 36, 39, 42, 45, 48, 51, 53, 56, 59, 63, 66, 70, 73, 76, 79, 82, 85, 89, 92, 95, 98, 102, 105, 108, 111, 115, 118], "structure_before_relaxing_A": {"symbols": ["O", "O", "O", "O", "O", "O", "O", "O", "O", "O", "O", "O", "O", "O", "O", "O", "O", "O", "O", "O", "O", "O", "O", "O", "O", "O", "O", "O", "O", "O", "O", "O", "O", "Ta", "Ta", "Ta", "Nb", "Nb", "Nb", "Nb", "Nb", "Ta", "Ta", "Ta", "K", "K", "K", "K", "K", "K", "K", "K", "K", "K", "K", "O", "O", "O", "O", "O", "O", "O", "O", "O", "O", "O", "O", "O", "O", "O", "O", "O", "O", "O", "O", "O", "O", "O", "O", "O", "O", "O", "O", "O", "O", "O", "O", "O", "O", "O", "O", "O", "O", "O", "Ga", "Ga", "Ga", "Sc", "Sc", "Sc", "Sc", "Sc", "Sc", "Sc", "Sc", "Sc", "Sc", "La", "La", "La", "Y", "Y", "Y", "La", "La", "La", "La", "Y", "Y", "Y"], "cell": [[5.574, 0.0, 0.0], [0.0, 5.574, 0.0], [0.192698, -0.202163, 48.004126]], "positions": [[1.586295, 1.191694, 48.004019], [1.39354, 1.393857, 8.026033], [1.393483, 1.393857, 16.052173], [4.180059, 1.393571, 8.026245], [4.180002, 1.393571, 16.052385], [1.586582, 3.978266, 48.004021], [1.393827, 4.180429, 8.026035], [1.39377, 4.180429, 16.052175], [4.180347, 4.180143, 8.026247], [4.18029, 4.180143, 16.052387], [5.574041, -4.9e-05, 2.002486], [5.573984, -4.9e-05, 10.028626], [5.573927, -4.9e-05, 18.054766], [2.786931, 2.786951, 2.010584], [2.786874, 2.786951, 10.036724], [2.786817, 2.786951, 18.062864], [1.393088, 1.393429, 4.013175], [1.393031, 1.393429, 12.039315], [1.392974, 1.393429, 20.065455], [4.180568, 1.393143, 4.012963], [4.180511, 1.393143, 12.039103], [4.180454, 1.393143, 20.065243], [1.393375, 4.180857, 4.013177], [1.393318, 4.180857, 12.039317], [1.393261, 4.180857, 20.065457], [4.180855, 4.180571, 4.012965], [4.180798, 4.180571, 12.039105], [4.180741, 4.180571, 20.065245], [5.573902, 4.9e-05, 6.023654], [5.573845, 4.9e-05, 14.049794], [2.787012, 2.787049, 6.015556], [2.786955, 2.787049, 14.041696], [2.786898, 2.787049, 22.067836], [-0.0, -0.0, -0.0], [5.573943, -0.0, 8.02614], [5.573886, -0.0, 16.05228], [2.786943, 2.787, 8.02614], [2.786886, 2.787, 16.05228], [5.573972, -0.0, 4.01307], [5.573915, -0.0, 12.03921], [5.573858, -0.0, 20.06535], [2.786972, 2.787, 4.01307], [2.786915, 2.787, 12.03921], [2.786858, 2.787, 20.06535], [2.786932, -2.2e-05, 2.006561], [2.786875, -2.2e-05, 10.032701], [2.786818, -2.2e-05, 18.058841], [5.57404, 2.786978, 2.006509], [5.573983, 2.786978, 10.032649], [5.573926, 2.786978, 18.058789], [2.787012, 2.2e-05, 6.019579], [2.786955, 2.2e-05, 14.045719], [5.573903, 2.787022, 6.019631], [5.573846, 2.787022, 14.045771], [5.573789, 2.787022, 22.071911], [1.085526, 1.636845, 23.627742], [1.144866, 1.574641, 31.606893], [1.204206, 1.512437, 39.586044], [4.013494, 1.119807, 24.464625], [4.072834, 1.057603, 32.443776], [4.132174, 0.995399, 40.422927], [3.998816, 1.135358, 0.397952], [1.589862, 4.423091, 23.668721], [1.649202, 4.360887, 31.647872], [1.708542, 4.298683, 39.627023], [4.51783, 3.906053, 24.505604], [4.57717, 3.843849, 32.484755], [4.63651, 3.781645, 40.463906], [4.503152, 3.921604, 0.438931], [0.536235, 0.240054, 26.006244], [0.595575, 0.17785, 33.985395], [0.654915, 0.115646, 41.964546], [2.156911, 2.872828, 26.053532], [2.216251, 2.810624, 34.032683], [2.275591, 2.74842, 42.011834], [1.127978, 1.661609, 28.597537], [1.187318, 1.599405, 36.576688], [1.246658, 1.537201, 44.555839], [3.931129, 1.05477, 27.651473], [3.990469, 0.992566, 35.630624], [4.049809, 0.930362, 43.609775], [1.731567, 4.425924, 28.461023], [1.790907, 4.36372, 36.440174], [1.850247, 4.301516, 44.419325], [4.534718, 3.819085, 27.51496], [4.594058, 3.756881, 35.494111], [4.653398, 3.694677, 43.473262], [5.067121, 5.302844, 22.127102], [5.126461, 5.24064, 30.106253], [5.185801, 5.178436, 38.085404], [5.245141, 5.116232, 46.064555], [3.505786, 2.607866, 30.058964], [3.565126, 2.545662, 38.038115], [3.624466, 2.483458, 46.017266], [5.588678, -0.015551, 24.066673], [5.648018, -0.077755, 32.045824], [5.707358, -0.139959, 40.024975], [2.801678, 2.771449, 24.066673], [2.861018, 2.709245, 32.045824], [2.920358, 2.647041, 40.024975], [2.787, 2.787, 0.0], [5.618348, -0.046653, 28.056248], [5.677688, -0.108857, 36.035399], [5.737028, -0.171061, 44.01455], [2.831348, 2.740347, 28.056248], [2.890688, 2.678143, 36.035399], [2.950028, 2.615939, 44.01455], [2.873366, 5.305963, 26.043004], [2.932706, 5.243759, 34.022155], [2.992046, 5.181555, 42.001306], [5.530501, 2.469049, 25.983821], [5.589841, 2.406845, 33.962972], [5.649181, 2.344641, 41.942123], [2.72999, 0.236935, 22.090341], [2.78933, 0.174731, 30.069492], [2.84867, 0.112527, 38.048643], [2.90801, 0.050323, 46.027794], [0.132196, 3.011645, 30.128675], [0.191536, 2.949441, 38.107826], [0.250876, 2.887237, 46.086977]]}, "structure_after_relaxing_A": {"symbols": ["O", "O", "O", "O", "O", "O", "O", "O", "O", "O", "O", "O", "O", "O", "O", "O", "O", "O", "O", "O", "O", "O", "O", "O", "O", "O", "O", "O", "O", "O", "O", "O", "O", "Ta", "Ta", "Ta", "Nb", "Nb", "Nb", "Nb", "Nb", "Ta", "Ta", "Ta", "K", "K", "K", "K", "K", "K", "K", "K", "K", "K", "K", "O", "O", "O", "O", "O", "O", "O", "O", "O", "O", "O", "O", "O", "O", "O", "O", "O", "O", "O", "O", "O", "O", "O", "O", "O", "O", "O", "O", "O", "O", "O", "O", "O", "O", "O", "O", "O", "O", "O", "Ga", "Ga", "Ga", "Sc", "Sc", "Sc", "Sc", "Sc", "Sc", "Sc", "Sc", "Sc", "Sc", "La", "La", "La", "Y", "Y", "Y", "La", "La", "La", "La", "Y", "Y", "Y"], "cell": [[5.574, 0.0, 0.0], [0.0, 5.574, 0.0], [0.192698, -0.202163, 48.004126]], "positions": [[1.285459, 1.372974, 47.517622], [1.39354, 1.393857, 8.026033], [1.3902, 1.393469, 16.024676], [4.180059, 1.393571, 8.026245], [4.176734, 1.395199, 16.070358], [1.7001, 4.19027, 47.561792], [1.393827, 4.180429, 8.026035], [1.389704, 4.17574, 16.024261], [4.180347, 4.180143, 8.026247], [4.172798, 4.179288, 16.067639], [5.712439, 0.025984, 1.966439], [5.573984, -4.9e-05, 10.028626], [5.637758, -0.008669, 18.041976], [2.690613, 2.787835, 2.085904], [2.786874, 2.786951, 10.036724], [2.70481, 2.782764, 18.053125], [1.396612, 1.377711, 4.078858], [1.393031, 1.393429, 12.039315], [1.401535, 1.384129, 20.199633], [4.196703, 1.384026, 4.000592], [4.180511, 1.393143, 12.039103], [4.120771, 1.32034, 19.955038], [1.387832, 4.180249, 4.071832], [1.393318, 4.180857, 12.039317], [1.498648, 4.270404, 20.227768], [4.192524, 4.187441, 3.995447], [4.180798, 4.180571, 12.039105], [4.244131, 4.115796, 19.949714], [5.558473, -0.00314, 6.028944], [5.573845, 4.9e-05, 14.049794], [2.804977, 2.787969, 6.04429], [2.786955, 2.787049, 14.041696], [3.000865, 2.708266, 21.970339], [-0.075216, 0.018561, 0.045963], [5.573943, 0.0, 8.02614], [5.577758, -0.006447, 16.055263], [2.786943, 2.787, 8.02614], [2.780749, 2.781421, 16.031532], [5.595447, -0.016449, 4.07043], [5.573915, 0.0, 12.03921], [5.530728, 0.037713, 20.08757], [2.793608, 2.767457, 3.991409], [2.786915, 2.787, 12.03921], [2.792116, 2.838097, 20.043327], [2.795004, -0.035714, 2.074395], [2.786875, -2.2e-05, 10.032701], [2.779002, 0.003824, 18.019858], [5.574419, 2.761915, 2.060347], [5.573983, 2.786978, 10.032649], [5.567747, 2.781573, 18.026916], [2.794183, -0.005728, 6.036812], [2.786955, 2.2e-05, 14.045719], [5.575885, 2.781933, 6.036028], [5.573846, 2.787022, 14.045771], [5.605057, 2.845322, 22.172277], [1.341476, 1.404019, 23.811473], [1.144866, 1.574641, 31.606893], [1.20038, 1.514537, 39.575121], [4.13092, 1.140757, 24.363119], [4.072834, 1.057603, 32.443776], [4.127194, 0.997164, 40.404716], [3.931132, 1.086869, 0.051084], [1.687098, 4.431969, 23.797672], [1.649202, 4.360887, 31.647872], [1.70518, 4.298001, 39.617385], [4.510076, 3.966061, 24.522651], [4.57717, 3.843849, 32.484755], [4.630693, 3.782901, 40.449749], [4.488167, 3.94106, 0.060137], [0.527798, 0.230781, 26.084754], [0.595575, 0.17785, 33.985395], [0.644696, 0.116006, 41.921223], [2.181372, 2.877611, 26.077847], [2.216251, 2.810624, 34.032683], [2.270057, 2.743894, 41.977472], [1.136506, 1.668763, 28.610831], [1.187318, 1.599405, 36.576688], [1.221249, 1.544367, 44.495335], [3.93452, 1.064658, 27.657463], [3.990469, 0.992566, 35.630624], [4.028477, 0.914976, 43.58968], [1.732617, 4.425887, 28.485636], [1.790907, 4.36372, 36.440174], [1.856939, 4.320166, 44.329068], [4.551203, 3.815948, 27.531491], [4.594058, 3.756881, 35.494111], [4.664082, 3.673423, 43.464791], [5.288565, 5.539845, 21.995692], [5.123098, 5.245342, 30.123549], [5.185801, 5.178436, 38.085404], [5.301518, 5.153322, 45.974381], [3.513978, 2.610355, 30.06904], [3.565126, 2.545662, 38.038115], [3.551769, 2.5056, 45.952362], [5.678008, -0.066283, 24.168295], [5.648018, -0.077755, 32.045824], [5.700714, -0.137619, 40.000143], [2.79819, 2.74415, 24.103088], [2.861018, 2.709245, 32.045824], [2.918448, 2.646444, 40.005382], [2.802116, 2.831668, 0.012465], [5.619994, -0.040918, 28.085366], [5.677688, -0.108857, 36.035399], [5.73956, -0.171854, 43.939194], [2.844718, 2.754905, 28.07248], [2.890688, 2.678143, 36.035399], [2.926747, 2.614811, 43.970411], [2.88529, 5.343024, 26.025325], [2.932706, 5.243759, 34.022155], [2.98162, 5.177526, 41.968898], [5.553922, 2.482042, 26.00513], [5.589841, 2.406845, 33.962972], [5.648523, 2.346638, 41.910051], [2.749165, 0.136884, 22.213699], [2.789607, 0.182364, 30.075484], [2.84867, 0.112527, 38.048643], [2.909209, 0.051473, 45.95851], [0.139297, 3.017421, 30.131111], [0.191536, 2.949441, 38.107826], [0.181572, 2.874632, 46.008826]]}}, "run_times": ["r²SCAN relaxation of a strained layer in the DFT code, 4 runs (20 atoms): 21 to 57 s each on 16 vCPUs (AMD EPYC).", "r²SCAN bands and permittivity of a strained layer in the DFT code, 2 runs (20 atoms): 52 to 175 s each on 16 vCPUs (AMD EPYC).", "r²SCAN, HSE06, dielectric-dependent hybrid and spin–orbit levels of a strained layer in the DFT code, 2 runs (20 atoms): 236 to 353 s each on 16 vCPUs (Intel Xeon).", "r²SCAN relaxation of the superlattice (120 atoms): 194 s on 16 vCPUs (AMD EPYC)."]}